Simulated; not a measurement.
{"formula": "Sc2NbPd9", "space_group": "P4/mmm", "property": "electric field gradients and quadrupole couplings", "method": {"name": "r²SCAN", "program": "our DFT code", "known_error": "In our tests on 74 crystals, 83 quadrupole couplings of various elements lay typically 10% from the measured ones, and within 25% four times in five, though small ones can be far off."}, "notes": ["The gradients are for atoms at rest. Vzz is the tensor's principal value of largest size. A coupling is the size of eQVzz/h, for the isotope's tabulated quadrupole moment Q (Stone, IAEA, INDC(NDS)-0833, 2021). A site's number counts its element's sites in the structure's order."], "caution": "Some of these results are doubtful; see the notes after them.", "values": {"sites": {"Sc": {"Vzz_1e21_V_per_m2": 0.19, "asymmetry": 0.0, "isotope": "45Sc", "quadrupole_coupling_size_MHz": 1.0, "highest_NQR_line_MHz": 0.215}, "Nb": {"Vzz_1e21_V_per_m2": -1.27, "asymmetry": 0.0, "Vzz_axis": "along c", "isotope": "93Nb", "quadrupole_coupling_size_MHz": 9.85, "highest_NQR_line_MHz": 1.64}, "Pd1": {"Vzz_1e21_V_per_m2": -8.9, "asymmetry": 0.0, "isotope": "105Pd", "quadrupole_coupling_size_MHz": 142, "highest_NQR_line_MHz": 42.6}, "Pd2": {"Vzz_1e21_V_per_m2": -10.2, "asymmetry": 0.05, "isotope": "105Pd", "quadrupole_coupling_size_MHz": 162, "highest_NQR_line_MHz": 48.6}, "Pd3": {"Vzz_1e21_V_per_m2": -9.06, "asymmetry": 0.0, "isotope": "105Pd", "quadrupole_coupling_size_MHz": 145, "highest_NQR_line_MHz": 43.4}, "Pd4": {"Vzz_1e21_V_per_m2": -7.89, "asymmetry": 0.12, "isotope": "105Pd", "quadrupole_coupling_size_MHz": 126, "highest_NQR_line_MHz": 37.7}}}, "structure": {"cell": {"a": 3.955, "c": 11.91}, "sites": [["Sc", "2g", 0, 0, 0.3377], ["Nb", "1a", 0, 0, 0], ["Pd", "1c", 0.5, 0.5, 0], ["Pd", "2e", 0, 0.5, 0.5], ["Pd", "2h", 0.5, 0.5, 0.3301], ["Pd", "4i", 0, 0.5, 0.1604]], "relaxed_in": "r²SCAN", "starting_structure": "a calculated one from the Alexandria database"}, "ground_state": {"method": "r²SCAN", "program": "our DFT code", "energy_above_hull_meV_per_atom": 0, "magnetic_order": "none"}, "notes_on_the_results": {"notes": ["At Nb, a coarser mesh of k-points changes the gradient by 7%.", "By Löwdin's projections, Nb's d orbitals hold 4.04 electrons, and dxy + dx²−y² − (dxz + dyz)/2 − dz² is −0.04, with z along the axis of Vzz. These counts move charge from anions to cations, so they compare only between sites with like neighbours, and to about 0.03 electron. A positive imbalance makes Vzz more positive, but uneven p orbitals, which aren't counted, often outweigh it.", "The gradient at Pd1, Pd2, Pd3 and Pd4 is what is left of large parts that cancel. In our repeats of gradients over 0.3 × 10²¹ V/m² that passed our other checks, our DFT code's and VASP's sizes differed by over a quarter at 3 of 36 sites of Pd and 12 of 55 of Pt.", "At Sc, Pd1, Pd2, Pd3 and Pd4, a coarser mesh of k-points may change the gradient by up to a quarter, or by 0.04 × 10²¹ V/m² where it is small."]}, "run_times": {"this_property": ["Our DFT code, r²SCAN single point with electric field gradients (12 atoms, 1,014 k-points): 9 s on 16 vCPUs (AMD EPYC).", "Our DFT code, r²SCAN single point with electric field gradients (12 atoms, 486 k-points): 17 s on 4 vCPUs (AMD EPYC).", "Our DFT code, r²SCAN single point (12 atoms, 486 k-points): 38 s on 4 vCPUs (AMD EPYC).", "Together these used 6.1 vCPU-minutes."]}}